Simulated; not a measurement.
{"formula": "LuBiO3", "space_group": "R3c", "property": "infrared spectrum", "method": {"name": "r²SCAN, from the harmonic vibrations at Γ and the Born charges", "program": "dft", "known_error": "In our tests of r²SCAN on 200 measured infrared and Raman lines of 41 crystals, half of the frequencies were within 1.6% and nine in ten within 7%, soft ones worst, but no intensity was compared with a measurement."}, "notes": ["By symmetry, the optical modes are 4A1 + 9E, seen in both Raman and infrared spectra; and 5A2, seen in neither.", "Only a few kinds of bond are examined in naming a mode's motion, so it may also stretch others.", "The lines are at their harmonic, transverse frequencies. Stability away from Γ wasn't calculated. Intensities are areas, averaged over directions and for a mole of the formula as it's written. A relative one has the largest as 100, and is null where symmetry forbids the line. Brackets give the direction of the field that is absorbed. Only the main shares of the kinetic energy are given.", "r²SCAN can greatly overstate the polar distortion of a salt of Pb or Bi, and the frequencies and the static permittivity may then be well off.", "The values leave out spin–orbit coupling.", "The remaining notes are on the crystal's structure and ground state.", "With spin–orbit coupling a gap in r²SCAN is usually too narrow, so it needn't be nearer the real one than the gap without."], "caution": "The crystal's structure or ground state is in some doubt; see the notes after the results.", "values": {"infrared_active_lines": 13, "strongest_line_cm-1": 238, "its_intensity_km_per_mol": 2161, "total_intensity_km_per_mol": 4746, "highest_polar_longitudinal_frequency_cm-1": 572, "lines": [{"frequency_cm-1": 72, "symmetry": "E (⊥ c)", "relative_intensity": 5, "raman_active": true, "kinetic_energy": "Bi 79%, Lu 17%"}, {"frequency_cm-1": 101, "symmetry": "A2", "relative_intensity": null, "raman_active": false, "kinetic_energy": "Bi 62%, Lu 37%"}, {"frequency_cm-1": 119, "symmetry": "E (⊥ c)", "relative_intensity": 5, "raman_active": true, "kinetic_energy": "Bi 50%, Lu 43%"}, {"frequency_cm-1": 132, "symmetry": "A1 (∥ c)", "relative_intensity": 4, "raman_active": true, "kinetic_energy": "Bi 44%, Lu 42%"}, {"frequency_cm-1": 163, "symmetry": "E (⊥ c)", "relative_intensity": 3, "raman_active": true, "kinetic_energy": "Lu 77%, Bi 17%"}, {"frequency_cm-1": 189, "symmetry": "A2", "relative_intensity": null, "raman_active": false, "kinetic_energy": "Lu 63%, Bi 36%"}, {"frequency_cm-1": 200, "symmetry": "A1 (∥ c)", "relative_intensity": 23, "raman_active": true, "kinetic_energy": "O 85%", "motion": "stretches Bi–O"}, {"frequency_cm-1": 238, "symmetry": "E (⊥ c)", "relative_intensity": 100, "raman_active": true, "kinetic_energy": "O 83%, Lu 17%", "motion": "stretches Bi–O"}, {"frequency_cm-1": 239, "symmetry": "A2", "relative_intensity": null, "raman_active": false, "kinetic_energy": "O 100%"}, {"frequency_cm-1": 262, "symmetry": "E (⊥ c)", "relative_intensity": 0, "raman_active": true, "kinetic_energy": "O 97%"}, {"frequency_cm-1": 313, "symmetry": "A1 (∥ c)", "relative_intensity": 38, "raman_active": true, "kinetic_energy": "O 91%"}, {"frequency_cm-1": 322, "symmetry": "E (⊥ c)", "relative_intensity": 0, "raman_active": true, "kinetic_energy": "O 99%"}, {"frequency_cm-1": 371, "symmetry": "E (⊥ c)", "relative_intensity": 10, "raman_active": true, "kinetic_energy": "O 98%", "motion": "stretches Bi–O"}, {"frequency_cm-1": 451, "symmetry": "E (⊥ c)", "relative_intensity": 26, "raman_active": true, "kinetic_energy": "O 97%", "motion": "stretches Lu–O"}, {"frequency_cm-1": 481, "symmetry": "A2", "relative_intensity": null, "raman_active": false, "kinetic_energy": "O 98%", "motion": "stretches Bi–O"}, {"frequency_cm-1": 481, "symmetry": "E (⊥ c)", "relative_intensity": 3, "raman_active": true, "kinetic_energy": "O 98%", "motion": "stretches Lu–O"}, {"frequency_cm-1": 506, "symmetry": "A1 (∥ c)", "relative_intensity": 1, "raman_active": true, "kinetic_energy": "O 99%", "motion": "stretches Lu–O"}, {"frequency_cm-1": 633, "symmetry": "A2", "relative_intensity": null, "raman_active": false, "kinetic_energy": "O 100%", "motion": "stretches Lu–O"}]}, "structure": {"cell": {"a": 5.955, "c": 14.895}, "sites": [["Lu", "6a", 0, 0, 0], ["Bi", "6a", 0, 0, 0.2121], ["O", "18b", 0.0369, 0.4258, 0.2755]], "relaxed_in": "r²SCAN", "starting_structure": "a calculated one from the Materials Project"}, "ground_state": {"method": "r²SCAN", "program": "dft", "energy_above_hull_meV_per_atom": 42, "magnetic_order": "none"}, "notes_on_the_results": {"notes": ["The Born charges, as means over directions and each element's atoms, are 3.67 for Lu, 4.33 for Bi and −2.67 for O. A line's dipole needn't follow from the mean Born charges, since their principal values run from −3.44 to −1.58 for O.", "The remaining notes are on the crystal's structure and ground state.", "Another structure of this formula, one built by analogy in space group C2/c, lies 11 meV per atom below the crystal.", "Without spin–orbit coupling, a wide gap in r²SCAN of an oxide of Bi is typically within about 10% of the measured edge of absorption."]}, "run_times": {"this_property": ["r²SCAN DFPT Γ-point phonons, permittivity and Born charges with their ground state (10 atoms, 4×4×4 k-mesh, further k-points of its own for the field's response): 98 s on 4 vCPUs (Intel Xeon 6975P-C)."]}}